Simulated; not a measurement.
{"formula": "Pb2OF2", "space_group": "P4_2/nmc", "property": "Seebeck coefficient against doping and temperature", "of": {"carriers": "holes"}, "method": {"name": "Boltzmann equation at a constant relaxation time, on HSE06's bands with spin–orbit coupling, as our own script fitted them to its levels and r²SCAN's", "program": "The DFT code and BoltzTraP2 26.3.1", "known_error": "In our only tests with gaps over 1 eV in r²SCAN, on three oxides and TiCoSb, whose gaps reach 2.2 eV, it fell short of all 14 measured coefficients, typically by a third. Our checks add no k-points between the lines that a note describes, so a value can occasionally be off by several times what they show, above all where many bands cross near an edge, as in a supercell."}, "notes": ["Each mass is that of one parabolic band with as many holes and the same conductivity or Seebeck coefficient.", "The values without an axis are for grains of all orientations side by side.", "While one sign of carrier conducts, the coefficient depends on how the relaxation time changes with energy, and not on its length. The second set of values has scattering in proportion to the density of states, which in doped crystals missed measurements by more, nearly always falling short, and sometimes had the wrong sign.", "Doping only moves the Fermi level in the static crystal's bands, which is crude at 10²¹ per cm³. Phonon drag and polarons are left out, and whether the crystal can be so doped or so heated isn't calculated.", "The remaining notes are on the crystal's structure and ground state.", "The gap in r²SCAN is typically 20 to 30% too narrow, by our tests.", "With spin–orbit coupling a gap in r²SCAN is usually too narrow, so it needn't be nearer the real one than the gap without."], "caution": "Some of these results are doubtful; see the notes after them.", "values": {"net_doping_per_cm3": [1e+18, 1e+19, 1e+20, 1e+21], "seebeck_coefficient_microvolt_per_K": {"300 K": [716, 518, 323, 149], "600 K": [795, 596, 398, 203], "900 K": [828, 629, 431, 233]}, "seebeck_coefficient_with_scattering_by_density_of_states_microvolt_per_K": {"300 K": [641, 443, 248, 81], "600 K": [756, 558, 362, 180], "900 K": [816, 618, 421, 230]}, "seebeck_coefficient_by_axis_microvolt_per_K": {"a": {"300 K": [716, 518, 323, 150], "600 K": [795, 597, 399, 204], "900 K": [829, 631, 432, 234]}, "c": {"300 K": [711, 513, 318, 144], "600 K": [788, 590, 392, 196], "900 K": [818, 619, 421, 222]}}, "conductivity_over_relaxation_time_1e18_per_ohm_m_s": {"300 K": [0.0084, 0.083, 0.82, 7.0], "600 K": [0.0057, 0.057, 0.56, 5.1], "900 K": [0.0045, 0.045, 0.45, 4.2]}, "conductivity_over_relaxation_time_by_axis_1e18_per_ohm_m_s": {"a": {"300 K": [0.011, 0.11, 1.1, 9.3], "600 K": [0.0075, 0.075, 0.74, 6.8], "900 K": [0.006, 0.06, 0.59, 5.6]}, "c": {"300 K": [0.0031, 0.031, 0.3, 2.5], "600 K": [0.002, 0.02, 0.2, 1.8], "900 K": [0.0015, 0.015, 0.15, 1.4]}}, "fermi_level_below_the_valence_band_top_eV": {"300 K": [-0.15, -0.09, -0.03, 0.05], "600 K": [-0.37, -0.25, -0.13, 0.0], "900 K": [-0.6, -0.42, -0.24, -0.05]}, "conductivity_mass_in_electron_masses": {"300 K": [3.4, 3.4, 3.4, 4.0], "600 K": [5.0, 5.0, 5.0, 5.5], "900 K": [6.3, 6.3, 6.3, 6.7]}, "seebeck_mass_in_electron_masses": {"300 K": [5.6, 5.6, 5.7, 6.0], "600 K": [5.2, 5.1, 5.1, 4.9], "900 K": [4.4, 4.4, 4.4, 4.2]}, "highest_power_factor_over_relaxation_time_1e10_W_per_m_K2_s": {"300 K": 16, "600 K": 21, "900 K": 23}, "doping_at_that_power_factor_per_cm3": {"300 K": 9e+20, "600 K": 1e+21, "900 K": 1e+21}, "seebeck_coefficient_at_that_power_factor_microvolt_per_K": {"300 K": 156, "600 K": 203, "900 K": 233}, "gap_of_these_bands_eV": 3.71}, "structure": {"origin_choice": 2, "cell": {"a": 8.199, "c": 5.726}, "sites": [["Pb", "8g", 0.25, 0.0263, 0.0575], ["O", "4d", 0.25, 0.25, 0.3362], ["F", "8f", 0.5387, 0.4613, 0.25]], "relaxed_in": "r²SCAN", "starting_structure": "a measured one from the Crystallography Open Database"}, "ground_state": {"method": "r²SCAN", "program": "dft", "energy_above_hull_meV_per_atom": 0, "magnetic_order": "none"}, "notes_on_the_results": {"notes": ["The bands are r²SCAN's, corrected by a fit to HSE06's own levels at 35 k-points. Near the edges the fit misses a point that is left out of it by about 4 meV, on average.", "The bands have a gap of 3.71 eV.", "Within 0.3 eV of their top, the valence bands have maxima at M (one valley, shared by 2 bands), at Z (one valley, 0.06 eV lower), at Z (one valley, 0.08 eV lower), at a point near k = (0.33, 0, 0.5) (4 valleys, 0.22 eV lower) and further off at other points. Here k is in the reciprocal axes of the conventional cell. Valleys with a barrier of under 15 meV between them count as one. Where two bands cross, the interpolation can make the crossing look like a valley.", "The sums count the calculated bands' states within 1.2 eV of the band edges, with BoltzTraP2's limit on the Fermi function's argument (fd._FD_XMAX) set to 60. For the second set, our script finds the mean squared velocity at each energy in bins of 0.005 meV, on up to eight randomly shifted k-meshes.", "BoltzTraP2 interpolated the bands from 354 k-points that symmetry leaves distinct, and misses further points near the edges by about 2 meV. The crystal's lattice planes lie up to 8.2 Å apart, so each k-point near a band edge was put on a line of 20 across the zone, at right angles to those planes. As a check, the sums were repeated with lines of half as many, with other random shifts. That changes the given tables of Seebeck coefficients and conductivities by 2% or less, with a coefficient's size taken as at least 86 μV/K and at most 500.", "The highest power factor is sought among the dopings of 10¹⁷ to 10²¹ per cm³ that give the coefficient the carriers' own sign, and leave the Fermi level within 0.5 eV of the gap. At 600 and 900 K it is still rising at one of those limits.", "The remaining notes are on the crystal's structure and ground state.", "Learned potentials relaxed some other structures of this formula and put them higher, and DFT didn't calculate them, so one may still be lower."]}, "run_times": {"this_property": ["r²SCAN+SOC single point with band energies, 5 runs (20 atoms, 24 k-points): from 16 s (bands at 5 k-points) to 43 s (bands at 48 k-points) on 16 vCPUs (Intel Xeon), summing to 2.6 min.", "Gaussian-process model of a hybrid's correction to the bands, 3 runs: 1 s each on 4 vCPUs (Intel Xeon), summing to 3 s.", "HSE06+SOC single point with band energies, 3 runs (20 atoms, 8 k-points, light settings): from 1.9 min (bands at 9 k-points) to 6.3 min (bands at 12 k-points) on 32 vCPUs (Intel Xeon), summing to 10 min.", "r²SCAN+SOC single point with band energies, 4 runs (20 atoms, 24 k-points): from 2.2 min to 3.9 min (both of those: bands at 66 k-points) on 16 vCPUs (Intel Xeon), summing to 12 min.", "BoltzTraP2, band interpolation and Boltzmann transport, 2 runs (20 atoms, 12 bands): 12 s (154 irreducible k-points) and 14 s (354 irreducible k-points) on 4 vCPUs (AMD EPYC).", "BoltzTraP2, band interpolation and search for valleys (20 atoms, 12 bands, 95 irreducible k-points): 2 s on 4 vCPUs (AMD EPYC).", "Together these used 9.5 vCPU-hours."]}}